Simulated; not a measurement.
{"formula": "Rb2Hg(CO3)2", "space_group": "C2/m", "property": "effective masses", "method": {"name": "r²SCAN without spin–orbit coupling or phonons, as the bare bands' conductivity masses, averaged over each edge's carriers at 300 K", "program": "The DFT code and BoltzTraP2 26.3.1"}, "notes": ["A carrier's mass is the harmonic mean over directions.", "The distance to the next band is the least at one k-point, among the states within 0.1 eV of the edge.", "Spin–orbit coupling on its heavy atoms can change the masses markedly.", "Values are capped at 50 mₑ. A heavier mass is only rough, and the interpolation's noise can make it far too light.", "Coordinates of k are in the reciprocal axes of the conventional cell.", "The remaining notes are on the crystal's structure and ground state.", "The gap in r²SCAN is typically 20 to 30% too narrow, by our tests."], "caution": "Some of these results are doubtful; see the notes after them.", "structure": {"cell": {"a": 11.205, "b": 5.174, "c": 6.758, "beta": 113.81}, "sites": [["Rb", "4i", 0.1874, 0, 0.6854], ["Hg", "2a", 0, 0, 0], ["C", "4i", 0.4922, 0, 0.223], ["O", "4i", 0.3703, 0, 0.123], ["O", "8j", 0.0596, 0.2852, 0.2792]], "relaxed_in": "r²SCAN", "starting_structure": "a calculated one from the Alexandria database"}, "values": {"electron_mass_mₑ": 0.82, "electron_masses_by_direction_mₑ": {"along b": 0.32, "at 7° from the normal to the ab plane": 2.1, "at 7° from a": 13}, "electron_density_of_states_mass_mₑ": 1.8, "effective_density_of_conduction_states_at_300_K_per_cm3": 6.2e+19, "conduction_bottom_at": "Γ", "distance_to_the_next_conduction_band_eV": 3.01, "hole_mass_mₑ": 1.7, "hole_masses_by_direction_mₑ": {"along b": 0.58, "at 11° from the normal to the bc plane": 32, "at 11° from c": "over 50"}, "hole_density_of_states_mass_mₑ": 6.4, "effective_density_of_valence_states_at_300_K_per_cm3": 4.1e+20, "valence_top_at": "zone-boundary point k = (1, 0, 0)", "distance_to_the_next_valence_band_eV": 0.57}, "ground_state": {"method": "r²SCAN", "program": "dft", "energy_above_hull_meV_per_atom": 15, "magnetic_order": "none"}, "notes_on_the_results": {"notes": ["Holes, whose edge lies at the zone-boundary point k = (1, 0, 0): 0.58 mₑ along b, 31.7 at 11° from the normal to the bc plane and 83 at 11° from c, with a harmonic mean of 1.69. Their density-of-states mass, with all bands and valleys, is 6.40 mₑ. At the edge's own wavevector, the next band lies 0.76 eV lower. Among the states within 0.1 eV of the edge, that vertical distance falls to about 0.57 eV.", "The gap of these bands, 1.43 eV, is well under HSE06's with spin–orbit coupling, 2.56, so their edges may be other states than the real ones, or have other shapes."], "on_the_method": {"known_error": "These bands' gap is far from HSE06's, which our tests don't cover, and a light band's mass can then be off by a factor of two or more."}}, "run_times": {"this_property": ["r²SCAN single point with band energies (11 atoms, 60 k-points, bands at 86 k-points): 15 s on 4 vCPUs (Intel Xeon).", "r²SCAN single point with band energies, 4 runs (11 atoms, 60 k-points): from 8 s to 17 s (both of those: bands at 320 k-points) on 16 vCPUs (Intel Xeon), summing to 56 s.", "BoltzTraP2, band interpolation and Boltzmann transport (11 atoms, 2 bands, 595 irreducible k-points): 5 s on 4 vCPUs (Intel Xeon).", "Together these used 16 vCPU-minutes."]}}